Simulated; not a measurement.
{"formula": "Cu3(PO4)2", "space_group": "P-1", "property": "altermagnetism and spin splitting", "method": {"name": "r²SCAN", "program": "dft", "known_error": "Its classing of a given order agreed with a second analysis for all 137 antiferromagnets in our tests, so it is as sure as the calculated order and structure."}, "notes": ["The remaining notes are on the crystal's structure and ground state.", "r²SCAN can choose the wrong magnetic order, or give one to a crystal that really has none."], "caution": "The crystal's structure or ground state is in some doubt; see the notes after the results.", "values": {"is_altermagnet": false, "largest_spin_moment_within_a_sphere_μB": 0.7}, "measured": ["Measured: ordered moment 0.68 μB (for Cu)."], "structure": {"cell": {"a": 4.843, "b": 5.362, "c": 6.175, "alpha": 72.96, "beta": 87.22, "gamma": 68.59}, "sites": [["Cu", "1a", 0, 0, 0], ["Cu", "2i", 0.2727, 0.2189, 0.3183], ["P", "2i", 0.359, 0.3443, 0.7802], ["O", "2i", 0.1542, 0.6393, 0.6572], ["O", "2i", 0.2275, 0.2242, 0.0064], ["O", "2i", 0.3318, 0.661, 0.1682], ["O", "2i", 0.3759, 0.1411, 0.6377]], "relaxed_in": "r²SCAN", "starting_structure": "a calculated one from the Materials Project"}, "ground_state": {"method": "r²SCAN", "program": "dft", "energy_above_hull_meV_per_atom": 0, "magnetic_order": "antiferromagnetic"}, "notes_on_the_results": {"notes": ["In the calculated order, spins are opposed in all of the Cu2–Cu2 pairs at 3.00 Å and in all of the Cu1–Cu2 pairs at 3.12 Å. An element's sites are numbered as they come in the structure. The real crystal's pattern can be another.", "It isn't an altermagnet, since a translation takes one spin's atoms to the other's, which makes the two spins' bands the same at every k-point. None of the orders that were searched is one.", "The remaining notes are on the crystal's structure and ground state.", "Without a U, the gap in r²SCAN of a compound with moments on an open d shell can be several times too narrow."]}}